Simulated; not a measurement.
{"formula": "Ra(OH)2·3H2O", "space_group": "Pnma", "property": "relaxed structure and formation energy", "method": {"name": "r²SCAN+rVV10", "program": "dft", "known_error": "On molecular and organic crystals with hydrogen in our tests, none with a Hubbard U, it put 14 formation energies 0.1 eV per atom below their measured enthalpies, and made volumes 5% too small, on average."}, "notes": ["A learned potential took the relaxation's first steps, and DFT finished it. No distortion of lower symmetry was looked for, except any that an order of spins or orbitals brings, so the crystal may be unstable against one.", "The values with spin–orbit coupling rest on a further run, with no atom moved. All the others leave it out.", "The hull is built from a list of measured and predicted phases of these elements, in the same method. Most of those were relaxed by a learned potential and then loosely by DFT, which in a few left the potential's cell as it was.", "The formation energy leaves out zero-point energy, which matters with so much hydrogen.", "A label such as O1 counts that element's sites, in the structure's order.", "The formation energy is relative to bcc Ra, O₂ molecules and H₂ molecules.", "Our list of phases has no other structure of this formula, so none was compared.", "Nearly all the compounds of Ra from which the hull is built are copies of like elements' compounds, so a missing competing phase is likelier than usual.", "Radium has no stable isotope, so this crystal is radioactive.", "The gap in r²SCAN+rVV10 is typically 20 to 30% too narrow, by our tests."], "structure": {"cell": {"a": 7.695, "b": 11.235, "c": 6.023}, "sites": [["Ra", "4c", 0.0349, 0.25, 0.0728], ["O", "4c", 0.4002, 0.25, 0.9712], ["O", "8d", 0.0602, 0.0755, 0.7459], ["O", "8d", 0.2267, 0.0943, 0.3678], ["H", "8d", 0.0356, 0.5204, 0.2726], ["H", "8d", 0.0424, 0.68, 0.3986], ["H", "8d", 0.17, 0.0805, 0.5167], ["H", "8d", 0.1973, 0.5237, 0.8324]], "relaxed_in": "r²SCAN+rVV10", "before_relaxation": {"source": "a guess, made by putting other elements into another crystal's structure, with its cell estimated from like compounds, by learned potentials and a fit to DFT's volumes", "space_group": "Pnma", "cell": {"a": 7.544, "b": 11.293, "c": 5.926}, "sites": [["Ra", "4c", 0.0393, 0.25, 0.0741], ["O", "4c", 0.3999, 0.25, 0.9814], ["O", "8d", 0.0606, 0.0807, 0.7531], ["O", "8d", 0.2306, 0.0965, 0.3652], ["H", "8d", 0.036, 0.5247, 0.2586], ["H", "8d", 0.0452, 0.6808, 0.4022], ["H", "8d", 0.1719, 0.0845, 0.5161], ["H", "8d", 0.1956, 0.5243, 0.8323]]}}, "values": {"formation_energy_eV_per_atom": -1.397, "energy_above_hull_meV_per_atom": 0, "cohesive_energy_eV_per_atom": 3.87, "band_gap_eV": 5.14, "gap_is_direct": true, "least_direct_gap_eV": 5.14, "density_g_per_cm3": 4.01, "volume_Å3_per_atom": 9.3, "magnetic_order": "none", "formation_energy_with_spin_orbit_eV_per_atom": -1.397, "band_gap_with_spin_orbit_eV": 5.13, "least_direct_gap_with_spin_orbit_eV": 5.13, "dimensions_of_bonding": 1, "is_polar": false, "nearest_neighbours_Å": {"O–H": 0.97, "Ra–O": 2.78}, "neighbours": {"Ra": "9 O (8 at 2.78 to 2.97 and 1 at 3.44 Å) [2 more O at 3.89 Å]", "O1": "2 H at 1.00 Å (103° apart) and 3 Ra (1 at 2.88, 1 at 2.94 and 1 at 3.44 Å, the nearest two 98° apart)", "O2": "1 H at 0.97 Å and 1 Ra at 2.78 Å", "O3": "2 H at 1.01 Å (109° apart) and 2 Ra at 2.90 and 2.97 Å (Ra–O–Ra 97°)", "H1": "1 O at 0.97 Å, facing 1 O at 2.04 Å (O–H···O 170°)", "H2, H3 and H4": "1 O at 1.00 to 1.01 Å, facing 1 O at 1.62 to 1.66 Å (O–H···O 171 to 173°)"}, "lowest_mixture_of_other_formulas": [{"formula": "Ra(OH)2·H2O", "space_group": "Pmc2_1", "share_of_atoms": 0.571, "formation_energy_eV_per_atom": -1.615, "structure_is_by_analogy": true}, {"formula": "H2O", "space_group": "R-3", "share_of_atoms": 0.429, "formation_energy_eV_per_atom": -1.067, "structure_is_from": "the Materials Project"}], "energy_above_that_mixture_meV_per_atom": -17}, "notes_on_the_results": {"notes": ["Through its 9 O, Ra shares faces with 2 Ra, and corners with 4 Ra.", "The strongest bonds, judged by their lengths, form chains, and the shortest contact between those is O–H at 1.62 Å. Between atoms other than H it is O–O at 2.62 Å.", "The relaxed crystal is itself among the listed phases, one built by analogy with a form of BaO₅H₈.", "No moments survive from a start with parallel spins.", "The band gap is direct, at Γ."]}, "run_times": {"relaxation_and_ground_state": ["The learned potential PET-MAD, first guess at the structure, which DFT may not use (56 atoms): 25 s on 4 vCPUs (AMD EPYC).", "r²SCAN+rVV10 single point (56 atoms, 16 k-points, spin-polarised): 50 s on 16 vCPUs (Intel Xeon).", "r²SCAN+rVV10 single point (56 atoms, 12 k-points): 58 s on 4 vCPUs (Intel Xeon).", "r²SCAN+rVV10 relaxation, 2 runs (56 atoms): 74 s (90 k-points, 2 steps) and 4.8 min (16 k-points, 14 steps) on 16 vCPUs (Intel Xeon).", "r²SCAN+rVV10 single point with band energies, 2 runs (56 atoms, 16 k-points): 18 s (bands at 4 k-points) and 32 s (bands at 58 k-points) on 16 vCPUs (Intel Xeon).", "r²SCAN+rVV10+SOC single point with band energies (56 atoms, 12 k-points, bands at 13 k-points): 3.4 min on 16 vCPUs (Intel Xeon).", "Together these used 3.1 vCPU-hours."]}}